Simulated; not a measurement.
{"formula": "AgVO3", "space_group": "R-3", "property": "lattice thermal conductivity", "of": {"temperature_K": 300}, "method": {"name": "the phonons' Boltzmann equation with three-phonon, four-phonon and isotope scattering, and wave-like tunnelling between branches, on forces from r²SCAN", "program": "The DFT code, phono3py 4.13 and FourPhonon 1.3, with our own scripts for the force constants", "known_error": "In our test of r²SCAN near 300 K on 7 crystals with such strongly damped phonons, it was typically a factor of 1.4 from the measured value, and mostly too low."}, "notes": ["The crystal is taken as perfectly ordered, and any mixing of its elements on one kind of site, as in a solid solution, would usually lower the conductivity, and greatly if their masses differ widely.", "The conductivity is a mean over directions, for the perfect lattice as it is at 0 K, whether or not that survives to this temperature.", "The force constants were fitted to the forces in 142 randomly displaced supercells, with Born charges found by perturbation theory with r²SCAN.", "The strongest bonds set the cubic forces' share, which says little of a loosely held atom.", "The carriers' medians are weighted by the heat that each mode carries, and that of the free path needn't be the product of the other two. These medians follow whichever modes still carry the heat, so more scattering can raise them.", "Branches are counted from the lowest at each wavevector.", "The phonons' mesh has 1,089 wavevectors, and a listed mode's share of the heat is that of all its equivalent wavevectors together. The modes nearest Γ also stand for the longer waves that the mesh misses, so their shares, and those of the lowest frequencies, depend on the mesh.", "Tunnelling between branches is in the conductivity, and is left out of the shares of the heat and of the medians.", "Wavevectors q are in the reciprocal axes of the conventional cell.", "The remaining notes are on the crystal's structure and ground state.", "r²SCAN puts Cu's and Ag's filled d levels too high, so such a compound's gap is typically 0.8 to 1.5 eV too narrow, and can close."], "caution": "Some of these results are doubtful; see the notes after them.", "values": {"conductivity_W_per_m_K": 2.4, "conductivity_by_axis_W_per_m_K": {"a": 2.7, "b": 2.7, "c": 1.6}, "isotopically_pure_conductivity_W_per_m_K": 2.4, "conductivity_in_100_nm_grains_W_per_m_K": 2.1, "conductivity_by_axis_within_one_100_nm_grain_W_per_m_K": {"a": 2.4, "b": 2.4, "c": 1.3}, "frequency_below_which_heat_is_carried_in_100_nm_grains_cm-1": {"50%": 61, "90%": 303}, "percent_of_heat_by_the_lowest_three_branches_in_100_nm_grains": 61, "lattice_thermal_diffusivity_mm2_per_s": 0.87, "isochoric_heat_capacity_MJ_per_m3_K": 2.71, "heat_carriers": {"median_free_path_nm": 9.5, "median_speed_km_per_s": 2.4, "median_lifetime_ps": 4.0, "percent_of_heat_capacity_that_carries_half_the_heat": 1.2}, "frequency_below_which_heat_is_carried_cm-1": {"50%": 51, "90%": 285}, "percent_of_heat_by_frequency_cm-1": {"0 to 50": 49, "50 to 100": 24, "100 to 150": 5, "150 to 200": 5, "200 to 250": 4, "250 to 300": 4, "300 to 350": 5, "over 350": 4}, "percent_of_heat_by_branch": {"1": 20, "2": 25, "3": 22, "4": 3, "5": 2, "6": 1, "7 to 30": 26}, "modes_that_carry_the_most_heat": [{"branch": 3, "at": "q = (1/11, 0, 0)", "equivalent_wavevectors": 6, "frequency_cm-1": 41, "speed_km_per_s": 5.3, "lifetime_ps": 13, "percent_of_heat": 6.9}, {"branch": 2, "at": "q = (1/11, 0, 0)", "equivalent_wavevectors": 6, "frequency_cm-1": 20, "speed_km_per_s": 2.8, "lifetime_ps": 24, "percent_of_heat": 3.6}, {"branch": 3, "at": "q = (0, 0, 1/3)", "equivalent_wavevectors": 2, "frequency_cm-1": 34, "speed_km_per_s": 4.9, "lifetime_ps": 20, "percent_of_heat": 3.3}, {"branch": 2, "at": "q = (1/11, 0, 1/3)", "equivalent_wavevectors": 6, "frequency_cm-1": 26, "speed_km_per_s": 2.8, "lifetime_ps": 22, "percent_of_heat": 2.9}, {"branch": 3, "at": "q = (1/11, 0, 1/3)", "equivalent_wavevectors": 6, "frequency_cm-1": 50, "speed_km_per_s": 5.0, "lifetime_ps": 6.7, "percent_of_heat": 2.8}, {"branch": 3, "at": "q = (0, 1/11, 1/3)", "equivalent_wavevectors": 6, "frequency_cm-1": 46, "speed_km_per_s": 4.5, "lifetime_ps": 6.4, "percent_of_heat": 2.2}, {"branch": 2, "at": "q = (0, 1/11, 1/3)", "equivalent_wavevectors": 6, "frequency_cm-1": 28, "speed_km_per_s": 2.6, "lifetime_ps": 17, "percent_of_heat": 2.0}, {"branch": 1, "at": "q = (0, 1/11, 1/3)", "equivalent_wavevectors": 6, "frequency_cm-1": 26, "speed_km_per_s": 2.9, "lifetime_ps": 11, "percent_of_heat": 1.6}], "heat_capacity_weighted_anharmonic_linewidth_percent_of_frequency": 6.7, "cubic_forces_at_classical_thermal_displacements_percent_of_harmonic": 16, "four_phonon_percent_of_heat_carrying_phonons_scattering": 14, "tunnelling_percent_of_conductivity": 24}, "structure": {"cell": {"a": 5.025, "c": 16.282}, "sites": [["Ag", "6c", 0, 0, 0.1456], ["V", "6c", 0, 0, 0.3526], ["O", "18f", 0.003, 0.3889, 0.9342]], "relaxed_in": "r²SCAN", "starting_structure": "a calculated one from the Open Quantum Materials Database"}, "ground_state": {"method": "r²SCAN", "program": "dft", "energy_above_hull_meV_per_atom": 24, "magnetic_order": "none"}, "notes_on_the_results": {"notes": ["The conductivity would be 14% higher without four-phonon scattering, and unchanged in the relaxation-time approximation.", "Our own correction for the longest sound waves, which phono3py's mesh samples poorly, gives 9% of the conductivity.", "The grains' walls are taken to scatter every phonon. The conductivity in grains includes 0.56 W/(m K) of tunnelling, which was calculated again with the walls' scattering added to the modes' widths. The values by axis within one grain include tunnelling.", "Tunnelling isn't calculated again for the mean values without four-phonon scattering and with one isotope of each element, but is held at 0.56 W/(m K).", "By the fitted force constants, the lowest optical mode at Γ is 95 cm⁻¹, moving the atoms mostly along c, with 97% of its kinetic energy on Ag; and the lowest mode of the waves that double the cell, at q = (0, 0, 3/2), is 48 cm⁻¹, moving the atoms mostly perpendicular to c, with 40% of its kinetic energy on V, 37% on O and 24% on Ag. A mode can be low because its atoms are heavy, so these shares needn't show which atom is held most loosely.", "At 300 K its phonons are strongly damped. Heat then also shifts their frequencies, which is left out, and can change the value by a third or more.", "A separate calculation of its harmonic spectrum, by frozen waves, found no imaginary mode at its own wavevectors.", "The remaining notes are on the crystal's structure and ground state.", "The crystal lies 24 meV per atom above another structure of this formula, one from the Materials Project in space group Cm."]}, "run_times": {"this_property": ["Drawing of randomly displaced supercells: 1 s on 4 vCPUs (Intel Xeon).", "r²SCAN single point, 76 runs: from 12 s (30 atoms, 12 k-points) to 35 s (40 atoms, 12 k-points) on 4 vCPUs (Intel Xeon), summing to 29 min.", "r²SCAN single point, 70 runs: from 5 s (50 atoms, 12 k-points) to 21 s (40 atoms, 24 k-points) on 16 vCPUs, summing to 14 min.", "r²SCAN DFPT permittivity and Born charges with their ground state (10 atoms, 162 k-points, further k-points of its own for the field's response): 9 s on 16 vCPUs (Intel Xeon).", "phono3py and FourPhonon, phonon Boltzmann transport with three-phonon scattering and randomly sampled four-phonon processes, after a fit of force constants to given forces (10 atoms, 1,089 three-phonon q-points): 3.9 min on 16 vCPUs (Intel Xeon).", "Together these used 6.8 vCPU-hours."]}}